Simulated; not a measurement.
{"formula": "NaV3O6", "space_group": "P-1", "property": "effective masses", "method": {"name": "r²SCAN+U without spin–orbit coupling or phonons, as the bare bands' conductivity masses, averaged over each edge's carriers at 300 K", "program": "The DFT code and BoltzTraP2 26.3.1"}, "notes": ["A carrier's mass is the harmonic mean over directions.", "The distance to the next band is the least at one k-point, among the states within 0.1 eV of the edge.", "A density-of-states mass is that of one band with both spins which would hold as many carriers.", "The moments are held in their order, which a real crystal may have lost at 300 K. Another order, even of nearly the same energy, can halve or double a heavy mass.", "Values are capped at 50 mₑ. A heavier mass is only rough, and the interpolation's noise can make it far too light.", "These masses can depend strongly on the U, and with the same U two codes differed by a quarter in one of our tests. Real carriers in such a crystal may hop as small polarons, which are left out.", "Coordinates of k are in the reciprocal axes of the conventional cell.", "The remaining notes are on the crystal's structure and ground state.", "In our tests on oxides, the gap in r²SCAN with a U missed measured ones by 0.5 eV on average, and was about as often too wide as too narrow.", "r²SCAN+U can choose the wrong magnetic order, or give one to a crystal that really has none."], "caution": "Some of these results are doubtful; see the notes after them.", "structure": {"cell": {"a": 2.976, "b": 8.321, "c": 9.264, "alpha": 73.17, "beta": 89.02, "gamma": 89.16}, "sites": [["Na", "2i", 0.2167, 0.3388, 0.4543], ["V", "2i", 0.2434, 0.6688, 0.9418], ["V", "2i", 0.2544, 0.0279, 0.3505], ["V", "2i", 0.2903, 0.2755, 0.791], ["O", "2i", 0.2387, 0.8101, 0.0769], ["O", "2i", 0.2396, 0.0865, 0.7092], ["O", "2i", 0.2562, 0.8729, 0.5532], ["O", "2i", 0.2544, 0.2188, 0.1898], ["O", "2i", 0.2572, 0.4434, 0.9116], ["O", "2i", 0.3261, 0.6158, 0.3462]], "relaxed_in": "r²SCAN+U (U = 1 eV on V)", "starting_structure": "a calculated one from the Alexandria database"}, "values": {"electron_mass_mₑ": 16, "electron_masses_by_direction_mₑ": {"at 11° from a": 9.3, "at 12° from c": 16, "at 4° from the normal to the ac plane": 43}, "electron_density_of_states_mass_mₑ": 8.9, "effective_density_of_conduction_states_at_300_K_per_cm3": 6.7e+20, "conduction_bottom_at": "zone-boundary point k = (0, 0.5, 0)", "distance_to_the_next_conduction_band_of_its_spin_eV": 0.0, "distance_to_the_conduction_bottom_of_the_other_spin_eV": 0.91, "hole_mass_mₑ": 7.3, "hole_masses_by_direction_mₑ": {"at 2° from a": 2.8, "at 5° from b": 19, "at 5° from the normal to the ab plane": "over 50"}, "hole_density_of_states_mass_mₑ": 5.5, "effective_density_of_valence_states_at_300_K_per_cm3": 3.3e+20, "valence_top_at": "zone-boundary point k = (0.5, 0, 0.5)", "distance_to_the_next_valence_band_of_its_spin_eV": 0.0, "distance_to_the_valence_top_of_the_other_spin_eV": 2.22}, "ground_state": {"method": "r²SCAN+U", "program": "dft", "energy_above_hull_meV_per_atom": 51, "magnetic_order": "ferromagnetic"}, "notes_on_the_results": {"notes": ["Holes, whose edge lies at the zone-boundary point k = (0.5, 0, 0.5): 2.82 mₑ at 2° from a, 19.4 at 5° from b and 150 at 5° from the normal to the ab plane, with a harmonic mean of 7.26. Their density-of-states mass, that of one band with both spins which would hold as many carriers as all their valleys do, is 5.52 mₑ. At the edge's own wavevector, the next band of its spin lies 0.11 eV lower. Among the states within 0.1 eV of the edge, that vertical distance falls to zero. The other spin's edge lies about 2.22 eV lower.", "HSE06 puts the conduction bottom near k = (0.25, 0, 0.5), so the electrons' masses may differ from these.", "The gap of these bands, 0.58 eV, is well under HSE06's, 1.58, but HSE06 can overstate the gaps of such compounds, so either may be the nearer.", "The real crystal may be a metal, without these band edges."], "on_the_method": {"known_error": "We have no test on magnets or on bands as narrow as its electrons' and holes', whose masses depend strongly on the functional and the U, and whose real carriers often hop as small polarons."}}, "run_times": {"this_property": ["r²SCAN+U single point with band energies, 5 runs (20 atoms, 324 k-points, spin-polarised): from 44 s (bands at 1 k-point) to 98 s (bands at 320 k-points) on 16 vCPUs (Intel Xeon), summing to 5.6 min.", "BoltzTraP2, band interpolation and Boltzmann transport (20 atoms, 10 bands, 394 irreducible k-points): 9 s on 4 vCPUs (Intel Xeon).", "Together these used 90 vCPU-minutes."]}}